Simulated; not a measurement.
{"molecule": "AlMe3(NMe3)", "what": "How trimethyl(trimethylamine)aluminium ionises, takes up an electron and breaks into ions, in the gas", "formula": "C6H18AlN", "ligands": {"Me": "methyl", "NMe3": "trimethylamine"}, "about": "Each species is calculated as one molecule in vacuum, in its lowest form found. Molecules are chosen to fill series, and some have never been made.", "series": ["The ions of MMe3(NMe3), in the gas", "The ions of Al(NMe3)X3, in the gas", "The ions of AlMe3L (L neutral), in the gas", "The ions of AlMeₙ(NMe3), in the gas", "Ions by the loss of Me from MMe3(NMe3), in the gas", "Ions by the loss of X from Al(NMe3)X3, in the gas", "Ions by the loss of Me from AlMe3L (L neutral), in the gas", "Ions by the loss of Me from AlMeₙ(NMe3), in the gas", "Ions by the loss of NMe3 from MMe3(NMe3), in the gas", "Ions by the loss of NMe3 from Al(NMe3)X3, in the gas", "Ions by the loss of L from AlMe3L (L neutral), in the gas", "Ions by the loss of NMe3 from AlMeₙ(NMe3), in the gas"], "method": {"program": "PySCF 2.15.1, with density fitting. Our own code converges most of its orbitals, by direct minimisation, moves the atoms, and does some of its sums in a faster order.", "structures": "Relaxed in ωB97X-D3(BJ) and def2-TZVP (def2-SVP on C and H past 12 atoms), with core potentials beyond Kr, and with diffuse s and p functions for an anion. Differences of its forces gave the harmonic vibrations. Hirshfeld's charges and spins rest on spherical, spin-restricted Hartree–Fock atoms in their ground configurations, with fractional fillings.", "search": "A neutral's shapes, conformers and spins were searched with the learned potential OrbMol-v2, and then with DFT. Each ion was relaxed in its likely spins, first in def2-SVP, from the neutral's structure, from forms that the potential proposed and, with up to 8 atoms, from stretched and bent ones. It's the lowest form that any start reached, even if its bonds changed. Other isomers weren't searched for, and may lie lower.", "energies": "Differences of single points on those structures, with all electrons and scalar relativity (X2C), in x2c-TZVPPall with diffuse s, p and d functions (on H, x2c-TZVPall with a diffuse s). Each electronic state is the lowest found in ωB97X-D3(BJ), and the other methods start from it. Open shells are unrestricted, and so is a singlet where that was found to lower it. The main method is ωB97M-V, whose VV10 term is added after convergence, and B2GP-PLYP is a double hybrid. Each species has the spin that is lowest in ωB97M-V, unless all three other functionals put another lower. PBE0, and r²SCAN more so, tend to spread a hole or an extra electron too widely, which makes such ions too stable. An anion counts only if it holds its electron, in ωB97M-V and at its own structure, since the energy of one that doesn't depends on the basis.", "CCSD(T)": "On BHandHLYP's determinant of the same state, in x2c-QZVPPall with diffuse s to f functions (on H, x2c-TZVPPall with diffuse s and p). The empty orbitals are cut to the natural ones with fillings over about 10⁻⁴, and MP2 adds the rest. The valence is correlated, with the outer core of groups 1 to 12 and the filled d shell of groups 13 and 14. It isn't extrapolated to a complete basis.", "shared_terms": "Every method's value includes the same spin–orbit shift, from two-component X2C with Boettger's screening, in a split-valence basis, with 30% exact and 70% non-collinear Slater exchange, whose spin part is scaled where a transition metal's spin would otherwise change. In tests that scaling itself lowered a state by up to 0.14 eV (2% of an ionisation energy), and which states had it isn't recorded. The shift can also miss much of a degenerate level's lowering, which matters most in small radicals of heavy metals. Adiabatic values and thresholds are for 0 K, with the same unscaled zero-point energies. Vertical ones have none. An affinity is positive where the anion lies below the neutral.", "neutrals_whose_search_was_refined_in_PBE0-D3(BJ)_in_dft": ["AlMe3(NMe3)", "CH3", "AlMe3", "NMe3"]}, "checks_against_measurements": ["On 58 measured vertical ionisation energies of main-group molecules (all closed-shell, and mostly halides, hydrides and organics), ωB97M-V is off by a mean of 0.14 eV (1.3%), which passes the limit of 3% that was set beforehand, as do its trends. It had no case like this one, so this counts as unchecked.", "On 34 measured adiabatic ionisation energies of main-group molecules (mostly small hydrides, halides and alkyls, and none of Ga, In, Sn or Zn), ωB97M-V is off by a mean of 0.16 eV (1.6%), which passes the limit of 3% that was set beforehand, as do its trends. It had no case like this one, so this counts as unchecked.", "On 16 measured thresholds of dissociative ionisation (of halomethanes, three hydrides and three carbonyls), ωB97M-V is off by a mean of 0.25 eV (2.1%), which passes the limit of 3% that was set beforehand, as do its trends. It had no case like this one, so this counts as unchecked.", "Vertical affinities and the other thresholds have no check of their own."], "check_of_the_search": "120 of these molecules, of up to 25 atoms, were drawn at random and calculated again from other starts, with twice the search. Of 63 main-group ones, 59 kept their ionisation energies and adiabatic affinity within 0.05 eV (about 0.5% of an ionisation energy), and in 1 a value changed by over 0.2 eV or only one search found the ion. Of 57 with a transition metal, 54 kept their ionisation energies and adiabatic affinity within 0.05 eV (about 0.5% of an ionisation energy), and in none a value changed by over 0.2 eV or only one search found the ion.", "check_in_a_second_code": "Psi4 1.11 repeated ωB97M-V's single points for 56 small molecules drawn at random, from its own first guess and with no search for the electronic state. Of 99 adiabatic ionisation energies and affinities, 88 agree within 0.02 eV (about 0.2% of an ionisation energy, or 1% of an affinity), and 9 differ by over 0.1 eV. In 8 of those Psi4's total energies are the higher, as they would be if it stopped in a higher state. The median difference is 0.3 meV. ", "ionisation": {"vertical_ionisation_energy": {"eV": {"ωB97M-V": 8.85, "PBE0-D3(BJ)": 8.54, "r²SCAN-D4": 8.37, "B2GP-PLYP-D3(BJ)": 8.8, "CCSD(T)": 8.97}, "agreement": "They agree on its sign, and span 0.60 eV (7% of ωB97M-V's).", "of_which_eV": {"spin–orbit": 0.0}}, "adiabatic_ionisation_energy": {"eV": {"ωB97M-V": 7.83, "PBE0-D3(BJ)": 7.67, "r²SCAN-D4": 7.58, "B2GP-PLYP-D3(BJ)": 7.75, "CCSD(T)": 7.89}, "agreement": "They agree on its sign, and span 0.31 eV (4% of ωB97M-V's).", "of_which_eV": {"zero-point": -0.04, "spin–orbit": 0.0}}, "the_ion's_relaxation_from_the_neutral's_structure_in_ωB97M-V_eV": -0.98, "the_orbital_that_is_emptied_in_ωB97M-V": {"percent_on": {"C 2p": 77, "Al 3p": 9, "H 1s": 6, "C 2s": 6}, "rms_radius_Å": 1.9, "without_that_electron_it_is_a": "doublet"}}, "attachment": {"notes": ["At the neutral's structure, AlMe3(NMe3)⁻ isn't bound in these calculations, so no vertical affinity is given.", "No form of AlMe3(NMe3)⁻ was found that holds its electron and lies less than 1 eV above AlMe3(NMe3), in ωB97X-D3(BJ) and without zero-point energy.", "With its dipole of 4.8 D in ωB97M-V, the neutral may hold an electron very weakly at its own structure, farther out than these bases reach."]}, "breaking": {"a_threshold_is": "The least energy that an electron has to bring, for two parts at rest in their lowest forms. An ion can appear later than that, since no barrier or rate of breaking is calculated, and attachment happens only at the molecule's resonances, which aren't calculated either. A negative threshold means that the step gives out energy. To break a bond into neutrals or an ion pair, an electron usually has to excite the molecule first, which can take several eV more than the energy given. Only the breaks that are listed were calculated, and another, such as one within a ligand or the loss of H2 or HX, may need less.", "breaks": [{"parts": [{"species": "AlMe2(NMe3)", "name": "dimethyl(trimethylamine)aluminium", "spins": {"AlMe2(NMe3)": "doublet", "AlMe2(NMe3)⁺": "singlet", "AlMe2(NMe3)⁻": "singlet"}, "in_ωB97M-V_eV": {"adiabatic ionisation energy": 4.48, "adiabatic electron affinity": 0.23}, "notes": ["In ωB97M-V the form found of AlMe2(NMe3)⁻ lies 0.88 eV above AlMe(NMe2)⁻ and C2H6, which were calculated separately, so it's at best metastable, and a loose complex of those would be lower."]}, {"species": "CH3", "name": "methyl radical", "spins": {"CH3": "doublet", "CH3⁺": "singlet", "CH3⁻": "singlet"}, "in_ωB97M-V_eV": {"adiabatic ionisation energy": 9.74, "adiabatic electron affinity": 0.05}}], "thresholds": [{"bond dissociation energy at 0 K": "AlMe3(NMe3) → AlMe2(NMe3) + CH3", "eV": {"ωB97M-V": 3.85, "PBE0-D3(BJ)": 3.52, "r²SCAN-D4": 3.39, "B2GP-PLYP-D3(BJ)": 3.63, "CCSD(T)": 3.68}, "agreement": "They agree on its sign, and span 0.46 eV (12% of ωB97M-V's).", "of_which_eV": {"zero-point": -0.17, "spin–orbit": 0.0}}, {"dissociative ionisation": "e⁻ + AlMe3(NMe3) → AlMe2(NMe3)⁺ + CH3 + 2 e⁻", "eV": {"ωB97M-V": 8.32, "PBE0-D3(BJ)": 8.23, "r²SCAN-D4": 8.15, "B2GP-PLYP-D3(BJ)": 8.21, "CCSD(T)": 8.37}, "agreement": "They agree on its sign, and span 0.22 eV (3% of ωB97M-V's).", "of_which_eV": {"zero-point": -0.14, "spin–orbit": 0.0}, "dissociation_energy_of_AlMe3(NMe3)⁺_into_these_in_ωB97M-V_eV": 0.49}, {"dissociative ionisation": "e⁻ + AlMe3(NMe3) → AlMe2(NMe3) + CH3⁺ + 2 e⁻", "eV": {"ωB97M-V": 13.58, "PBE0-D3(BJ)": 13.51, "r²SCAN-D4": 13.54, "B2GP-PLYP-D3(BJ)": 13.4, "CCSD(T)": 13.49}, "agreement": "They agree on its sign, and span 0.18 eV (1% of ωB97M-V's).", "of_which_eV": {"zero-point": -0.13, "spin–orbit": 0.0}, "dissociation_energy_of_AlMe3(NMe3)⁺_into_these_in_ωB97M-V_eV": 5.75}, {"dissociative attachment": "e⁻ + AlMe3(NMe3) → AlMe2(NMe3)⁻ + CH3", "eV": {"ωB97M-V": 3.62, "PBE0-D3(BJ)": 3.48, "r²SCAN-D4": 3.4, "B2GP-PLYP-D3(BJ)": 3.59, "CCSD(T)": 3.53}, "agreement": "They agree on its sign, and span 0.22 eV (6% of ωB97M-V's).", "of_which_eV": {"zero-point": -0.27, "spin–orbit": 0.0}}, {"dissociative attachment": "e⁻ + AlMe3(NMe3) → AlMe2(NMe3) + CH3⁻", "eV": {"ωB97M-V": 3.79, "PBE0-D3(BJ)": 3.59, "r²SCAN-D4": 3.52, "B2GP-PLYP-D3(BJ)": 3.68, "CCSD(T)": 3.63}, "agreement": "They agree on its sign, and span 0.27 eV (7% of ωB97M-V's).", "of_which_eV": {"zero-point": -0.2, "spin–orbit": 0.0}}, {"ion pair": "e⁻ + AlMe3(NMe3) → AlMe2(NMe3)⁺ + CH3⁻ + e⁻", "eV": {"ωB97M-V": 8.27, "PBE0-D3(BJ)": 8.3, "r²SCAN-D4": 8.28, "B2GP-PLYP-D3(BJ)": 8.26, "CCSD(T)": 8.31}, "agreement": "They agree on its sign, and span 0.05 eV (1% of ωB97M-V's).", "of_which_eV": {"zero-point": -0.17, "spin–orbit": 0.0}}]}, {"parts": [{"species": "AlMe3", "name": "trimethylaluminium (TMA)", "spins": {"AlMe3": "singlet", "AlMe3⁺": "doublet", "AlMe3⁻": "doublet"}, "in_ωB97M-V_eV": {"adiabatic ionisation energy": 8.9, "adiabatic electron affinity": -0.19}}, {"species": "NMe3", "name": "trimethylamine", "spins": {"NMe3": "singlet", "NMe3⁺": "doublet"}, "in_ωB97M-V_eV": {"adiabatic ionisation energy": 7.72}, "notes": ["No form of NMe3⁻ was found that holds its electron and lies less than 1 eV above NMe3, in ωB97X-D3(BJ) and without zero-point energy."]}], "thresholds": [{"bond dissociation energy at 0 K": "AlMe3(NMe3) → AlMe3 + NMe3", "eV": {"ωB97M-V": 1.18, "PBE0-D3(BJ)": 1.14, "r²SCAN-D4": 1.16, "B2GP-PLYP-D3(BJ)": 1.19, "CCSD(T)": 1.24}, "agreement": "They agree on its sign, and span 0.10 eV (8% of ωB97M-V's).", "of_which_eV": {"zero-point": -0.12, "spin–orbit": 0.0}}, {"dissociative ionisation": "e⁻ + AlMe3(NMe3) → AlMe3⁺ + NMe3 + 2 e⁻", "eV": {"ωB97M-V": 10.07, "PBE0-D3(BJ)": 9.89, "r²SCAN-D4": 9.82, "B2GP-PLYP-D3(BJ)": 10.04, "CCSD(T)": 10.22}, "agreement": "They agree on its sign, and span 0.40 eV (4% of ωB97M-V's).", "of_which_eV": {"zero-point": -0.17, "spin–orbit": 0.0}, "dissociation_energy_of_AlMe3(NMe3)⁺_into_these_in_ωB97M-V_eV": 2.24}, {"dissociative ionisation": "e⁻ + AlMe3(NMe3) → AlMe3 + NMe3⁺ + 2 e⁻", "eV": {"ωB97M-V": 8.9, "PBE0-D3(BJ)": 8.7, "r²SCAN-D4": 8.63, "B2GP-PLYP-D3(BJ)": 8.9, "CCSD(T)": 9.06}, "agreement": "They agree on its sign, and span 0.43 eV (5% of ωB97M-V's).", "of_which_eV": {"zero-point": -0.17, "spin–orbit": 0.0}, "dissociation_energy_of_AlMe3(NMe3)⁺_into_these_in_ωB97M-V_eV": 1.07}, {"dissociative attachment": "e⁻ + AlMe3(NMe3) → AlMe3⁻ + NMe3", "eV": {"ωB97M-V": 1.37, "PBE0-D3(BJ)": 1.14, "r²SCAN-D4": 1.11, "B2GP-PLYP-D3(BJ)": 1.31, "CCSD(T)": 1.27}, "agreement": "They agree on its sign, and span 0.26 eV (19% of ωB97M-V's).", "of_which_eV": {"zero-point": -0.16, "spin–orbit": 0.0}}, {"ion pair": "e⁻ + AlMe3(NMe3) → AlMe3⁻ + NMe3⁺ + e⁻", "eV": {"ωB97M-V": 9.09, "PBE0-D3(BJ)": 8.7, "r²SCAN-D4": 8.57, "B2GP-PLYP-D3(BJ)": 9.01, "CCSD(T)": 9.09}, "agreement": "They agree on its sign, and span 0.52 eV (6% of ωB97M-V's).", "of_which_eV": {"zero-point": -0.21, "spin–orbit": 0.0}}]}], "notes": ["In ωB97M-V the lowest dissociative ionisation here is e⁻ + AlMe3(NMe3) → AlMe2(NMe3)⁺ + CH3 + 2 e⁻, at 8.32 eV. It's the lowest in the other methods too.", "In ωB97M-V the lowest dissociative attachment here is e⁻ + AlMe3(NMe3) → AlMe3⁻ + NMe3, at 1.37 eV. It's the lowest in the other methods too."]}, "structures": [{"species": "AlMe3(NMe3)", "spin": "singlet", "in_ωB97X-D3(BJ)": {"parts": [{"part": "Al", "count": 1, "Hirshfeld_charge_e": 0.41}, {"part": "Me", "count": 3, "distances_Å": {"Al–C": 1.982}, "Hirshfeld_charge_e": -0.25}, {"part": "NMe3", "count": 1, "distances_Å": {"Al–N": 2.08}, "Hirshfeld_charge_e": 0.34}], "angles_degrees": {"C–Al–C": [115], "C–Al–N": [103]}, "zero_point_energy_eV": 6.307, "atoms_Å": "Al 0.000 0.000 0.000; C 0.493 -1.881 -0.380; H -0.320 -2.541 -0.025; H 0.616 -2.100 -1.456; H 1.408 -2.231 0.132; C -1.265 0.822 -1.285; H -1.566 1.851 -1.016; H -2.196 0.226 -1.298; H -0.910 0.846 -2.331; C -0.331 0.423 1.908; H -0.298 1.500 2.153; H -1.349 0.087 2.175; H 0.354 -0.093 2.603; C 2.282 0.604 -1.708; N 1.770 1.021 -0.391; C 1.497 2.469 -0.392; C 2.752 0.694 0.659; H 1.516 0.791 -2.472; H 2.503 -0.471 -1.689; H 3.199 1.164 -1.965; H 2.429 3.041 -0.551; H 0.783 2.704 -1.190; H 1.054 2.756 0.571; H 2.897 -0.394 0.695; H 3.720 1.185 0.453; H 2.371 1.029 1.631"}}, {"species": "AlMe3(NMe3)⁺", "spin": "doublet", "⟨S²⟩_in_ωB97M-V": 0.75, "starts_relaxed": {"by the learned potential": 24, "by DFT": 2}, "in_ωB97X-D3(BJ)": {"parts": [{"part": "Al", "count": 1, "Hirshfeld_charge_e": 0.52, "Hirshfeld_spin": 0.12}, {"part": "Me", "count": 2, "distances_Å": {"Al–C": 1.937}, "Hirshfeld_charge_e": -0.13, "Hirshfeld_spin": 0.04}, {"part": "Me", "count": 1, "distances_Å": {"Al–C": 2.352}, "Hirshfeld_charge_e": 0.24, "Hirshfeld_spin": 0.77}, {"part": "NMe3", "count": 1, "distances_Å": {"Al–N": 1.989}, "Hirshfeld_charge_e": 0.49, "Hirshfeld_spin": 0.01}], "angles_degrees": {"C–Al–C": [97, 99, 132], "C–Al–N": [102, 110, 111]}, "zero_point_energy_eV": 6.267, "atoms_Å": "Al 0.000 0.000 0.000; C 0.150 -1.793 -0.718; H -0.695 -2.409 -0.369; H 0.156 -1.837 -1.819; H 1.071 -2.289 -0.365; C -1.705 0.814 -1.402; H -1.872 1.810 -0.979; H -2.419 0.025 -1.143; H -1.176 0.723 -2.357; C -0.735 0.659 1.670; H -0.858 1.751 1.727; H -1.723 0.205 1.852; H -0.089 0.352 2.511; C 2.076 0.687 -1.889; N 1.568 1.092 -0.552; C 1.279 2.548 -0.542; C 2.593 0.780 0.483; H 1.309 0.878 -2.651; H 2.318 -0.383 -1.883; H 2.980 1.265 -2.138; H 2.200 3.117 -0.746; H 0.538 2.783 -1.317; H 0.884 2.840 0.440; H 2.779 -0.304 0.504; H 3.536 1.299 0.250; H 2.234 1.111 1.467"}}], "run_times": ["ωB97X-D3(BJ) relaxations of a neutral species, with its vibrations, and its single points in four functionals and with spin–orbit coupling, and its ions at that structure, its Hartree–Fock orbitals and its dipole in small fields, in PySCF, 2 runs (22 to 26 atoms): 755 to 1,052 s each on 8 vCPUs (AMD EPYC).", "CCSD(T) in a quadruple-zeta basis, in PySCF, 3 runs (26 atoms): 878 to 13,433 s each on 32 vCPUs (AMD EPYC, Intel Xeon).", "search over the ions' shapes, conformers and spins, with the learned potential OrbMol-v2, 5 runs (4 to 26 atoms): 24 to 155 s each on 4 vCPUs (AMD EPYC).", "ωB97X-D3(BJ) relaxations of a cation, with its vibrations, and its single points in four functionals and with spin–orbit coupling, in PySCF, 2 runs (22 to 26 atoms): 459 to 1,442 s each on 8 vCPUs (AMD EPYC).", "ωB97X-D3(BJ) relaxations of an anion, in PySCF (26 atoms): 151 s on 8 vCPUs (AMD EPYC).", "search over shapes, conformers and spins, with the learned potential OrbMol-v2 (22 atoms): 84 s on 4 vCPUs (AMD EPYC).", "CCSD(T) in a quadruple-zeta basis, in PySCF, 5 runs (22 atoms): 326 to 6,025 s each on 16 vCPUs (AMD EPYC).", "ωB97X-D3(BJ) relaxations of an anion, with its vibrations, and its single points in four functionals and with spin–orbit coupling, in PySCF (22 atoms): 1,436 s on 8 vCPUs (AMD EPYC).", "ωB97X-D3(BJ) relaxations of a neutral species, with its vibrations, and its single points in four functionals and with spin–orbit coupling, and its ions at that structure, its Hartree–Fock orbitals and its dipole in small fields, in PySCF, 3 runs (4 to 13 atoms): 35 to 355 s each on 4 vCPUs (AMD EPYC).", "CCSD(T) in a quadruple-zeta basis, in PySCF, 3 runs (4 atoms): 9 to 14 s each on 4 vCPUs (AMD EPYC).", "ωB97X-D3(BJ) relaxations of a cation, with its vibrations, and its single points in four functionals and with spin–orbit coupling, in PySCF, 3 runs (4 to 13 atoms): 17 to 345 s each on 4 vCPUs (AMD EPYC).", "ωB97X-D3(BJ) relaxations of an anion, with its vibrations, and its single points in four functionals and with spin–orbit coupling, in PySCF, 2 runs (4 to 13 atoms): 29 to 368 s each on 4 vCPUs (AMD EPYC).", "CCSD(T) in a quadruple-zeta basis, in PySCF, 5 runs (13 atoms): 190 to 410 s each on 8 vCPUs (AMD EPYC, Intel Xeon).", "ωB97X-D3(BJ) relaxations of an anion, in PySCF (13 atoms): 129 s on 4 vCPUs (AMD EPYC)."]}